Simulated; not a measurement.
{"formula": "Cs3HSe2O8", "space_group": "C2/m", "property": "electric field gradients and quadrupole couplings", "method": {"name": "r²SCAN", "program": "dft", "known_error": "In our tests on 74 crystals, 83 quadrupole couplings of various elements lay typically 10% from the measured ones, and within 25% four times in five, though small ones can be far off."}, "notes": ["The gradients are for atoms at rest. Vzz is the tensor's principal value of largest size. A coupling is the size of eQVzz/h, for the isotope's tabulated quadrupole moment Q (Stone, IAEA, INDC(NDS)-0833, 2021). A site's number counts its element's sites in the structure's order.", "Our tests had no ²H. Where water or a CH₃, NH₃ or NH₄ group turns, a measured coupling is an average, and can be far smaller.", "The remaining notes are on the crystal's structure and ground state.", "The gap in r²SCAN is typically 20 to 30% too narrow, by our tests."], "caution": "Some of these results are doubtful; see the notes after them.", "values": {"sites": {"Cs1": {"Vzz_1e21_V_per_m2": 6.43, "asymmetry": 0.97, "isotope": "133Cs", "quadrupole_coupling_size_MHz": 0.533, "highest_NQR_line_MHz": 0.103}, "Cs2": {"Vzz_1e21_V_per_m2": 4.2, "asymmetry": 0.28, "isotope": "133Cs", "quadrupole_coupling_size_MHz": 0.348, "highest_NQR_line_MHz": 0.074}, "H": {"Vzz_1e21_V_per_m2": -0.34, "asymmetry": 0.58, "isotope": "2H", "quadrupole_coupling_size_MHz": 0.023, "highest_NQR_line_MHz": 0.021}, "Se": {"Vzz_1e21_V_per_m2": 6.86, "asymmetry": 0.11}, "O1": {"Vzz_1e21_V_per_m2": 17.6, "asymmetry": 0.03, "Vzz_axis": "towards a neighbouring Se", "isotope": "17O", "quadrupole_coupling_size_MHz": 10.9, "highest_NQR_line_MHz": 3.26}, "O2": {"Vzz_1e21_V_per_m2": 15.4, "asymmetry": 0.51, "Vzz_axis": "along c (towards a neighbouring Se)", "isotope": "17O", "quadrupole_coupling_size_MHz": 9.51, "highest_NQR_line_MHz": 2.72}, "O3": {"Vzz_1e21_V_per_m2": 17.3, "asymmetry": 0.02, "Vzz_axis": "towards a neighbouring Se", "isotope": "17O", "quadrupole_coupling_size_MHz": 10.7, "highest_NQR_line_MHz": 3.21}}}, "structure": {"cell": {"a": 10.932, "b": 6.382, "c": 8.458, "beta": 112.09}, "sites": [["Cs", "2a", 0, 0, 0], ["Cs", "4i", 0.1973, 0, 0.609], ["H", "2b", 0, 0.5, 0], ["Se", "4i", 0.4301, 0, 0.2358], ["O", "4i", 0.2893, 0, 0.2608], ["O", "4i", 0.3961, 0, 0.0214], ["O", "8j", 0.0165, 0.2875, 0.3112]], "relaxed_in": "r²SCAN", "starting_structure": "a calculated one from the Materials Project"}, "ground_state": {"method": "r²SCAN", "program": "dft", "energy_above_hull_meV_per_atom": 0, "magnetic_order": "none"}, "notes_on_the_results": {"notes": ["By Löwdin's projections, O1's p orbital along the axis of Vzz holds 1.34 electrons, and the two across it 1.79 each on average; O2's p orbital along the axis of Vzz holds 1.39 electrons, and the two across it 1.78 each on average; O3's p orbital along the axis of Vzz holds 1.35 electrons, and the two across it 1.78 each on average. These counts move charge from anions to cations, so they compare only between sites with like neighbours, and to about 0.03 electron. In our tests such counts followed large changes of a gradient, but not always those of about 10%.", "Where the asymmetry is near 1, Vzz's sign and axis say little."]}, "run_times": {"this_property": ["r²SCAN single point with electric field gradients (14 atoms, 144 k-points): 13 s on 4 vCPUs (AMD EPYC).", "r²SCAN single point (14 atoms, 144 k-points): 16 s on 4 vCPUs (AMD EPYC).", "Together these used 1.9 vCPU-minutes."]}}